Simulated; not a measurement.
{"formula": "Li2Nb2OsIrGa2", "space_group": "P-4m2", "property": "relaxed structure and formation energy", "method": {"name": "r²SCAN", "program": "dft", "known_error": "On alloys and other crystals with few anions or none in our tests, it missed measured formation enthalpies by 0.05 eV per atom and volumes by 1.5% on average. Its competing phases and elements may have used any of our builds. Put on one zero, their energies agreed within 0.13 meV per atom in nine of ten, but about one magnetic run in fifty ended in another state."}, "notes": ["A learned potential took the relaxation's first steps, and DFT finished it. No distortion of lower symmetry was looked for, except any that an order of spins or orbitals brings, so the crystal may be unstable against one.", "The values with spin–orbit coupling rest on a further run, with no atom moved. All the others leave it out.", "The hull is built from a list of measured and predicted phases of these elements, in the same method. Most of those were relaxed by a learned potential and then loosely by DFT, which in a few left the potential's cell as it was.", "In our tests the cohesive energies of 22 transition metals missed by 0.4 eV per atom on average, and a compound carries its elements' errors in proportion.", "The states at the Fermi level are averaged over about 0.1 eV.", "A label such as Li1 counts that element's sites, in the structure's order.", "Our list of phases has no other structure of this formula, so none was compared."], "structure": {"cell": {"a": 4.342, "c": 6.124}, "sites": [["Li", "1a", 0, 0, 0], ["Li", "1c", 0.5, 0.5, 0.5], ["Nb", "2g", 0, 0.5, 0.2491], ["Os", "1b", 0.5, 0.5, 0], ["Ir", "1d", 0, 0, 0.5], ["Ga", "2g", 0, 0.5, 0.7544]], "relaxed_in": "r²SCAN", "before_relaxation": {"source": "a calculated one from the Open Quantum Materials Database", "space_group": "P-4m2", "cell": {"a": 4.359, "c": 6.162}, "sites": [["Li", "1a", 0, 0, 0], ["Li", "1c", 0.5, 0.5, 0.5], ["Nb", "2g", 0, 0.5, 0.2487], ["Os", "1b", 0.5, 0.5, 0], ["Ir", "1d", 0, 0, 0.5], ["Ga", "2g", 0, 0.5, 0.7524]]}}, "values": {"formation_energy_eV_per_atom": -0.5, "energy_above_hull_meV_per_atom": 0, "cohesive_energy_eV_per_atom": 5.12, "band_gap_eV": 0.0, "states_at_fermi_level_per_eV_per_atom": 0.56, "unenhanced_sommerfeld_coefficient_mJ_per_K2_per_mol_of_atoms": 1.33, "density_g_per_cm3": 10.38, "volume_Å3_per_atom": 14.43, "magnetic_order": "none", "formation_energy_with_spin_orbit_eV_per_atom": -0.496, "band_gap_with_spin_orbit_eV": 0.0, "states_at_fermi_level_with_spin_orbit_per_eV_per_atom": 0.54, "dimensions_of_bonding": 3, "is_polar": false, "nearest_neighbours_Å": {"Li–Ga": 2.64, "Os–Ga": 2.64, "Li–Nb": 2.65, "Nb–Ir": 2.66}, "neighbours": {"Li1": "4 Ga at 2.64 Å, 4 Nb at 2.65 Å, 2 Ir at 3.06 Å and 4 Os at 3.07 Å", "Li2": "4 Nb at 2.66 Å, 4 Ga at 2.67 Å, 2 Os at 3.06 Å and 4 Ir at 3.07 Å", "Nb": "4 Li (2 at 2.65 and 2 at 2.66 Å), 2 Os at 2.65 Å, 2 Ir at 2.66 Å and 6 Ga (1 at 3.03, 4 at 3.07 and 1 at 3.09 Å)", "Os": "4 Ga at 2.64 Å, 4 Nb at 2.65 Å and 6 Li (2 at 3.06 and 4 at 3.07 Å)", "Ir": "4 Nb at 2.66 Å, 4 Ga at 2.67 Å and 6 Li (2 at 3.06 and 4 at 3.07 Å)", "Ga": "4 Li (2 at 2.64 and 2 at 2.67 Å), 2 Os at 2.64 Å, 2 Ir at 2.67 Å and 6 Nb (1 at 3.03, 4 at 3.07 and 1 at 3.09 Å)"}, "lowest_mixture_of_other_formulas": [{"formula": "LiNbIrGa", "space_group": "F-43m", "share_of_atoms": 0.5, "formation_energy_eV_per_atom": -0.671, "structure_is_from": "Alexandria"}, {"formula": "LiNbOsGa", "space_group": "F-43m", "share_of_atoms": 0.5, "formation_energy_eV_per_atom": -0.325, "structure_is_from": "OQMD"}], "energy_above_that_mixture_meV_per_atom": -2}, "notes_on_the_results": {"notes": ["The formation energy is relative to bcc Li, bcc Nb, hcp Os, fcc Ir and α-Ga.", "No lower state came from starting with parallel or opposed spins."]}, "run_times": {"relaxation_and_ground_state": ["The learned potential PET-MAD, first guess at the structure, which DFT may not use (8 atoms): 30 s on 4 vCPUs (AMD EPYC).", "r²SCAN single point, 10 runs: from 9 s (8 atoms, 256 k-points, light settings) to 78 s (16 atoms, 128 k-points, spin-polarised, light settings) on 4 vCPUs (Intel Xeon), summing to 4.5 min.", "r²SCAN relaxation (8 atoms, 360 k-points, 5 steps): 19 s on 4 vCPUs (Intel Xeon).", "r²SCAN single point with band energies (8 atoms, 392 k-points, bands at 186 k-points): 23 s on 4 vCPUs (Intel Xeon).", "r²SCAN single point with density of states (8 atoms, 245 k-points, 1,960-point k-mesh for the density of states): 18 s on 4 vCPUs (Intel Xeon).", "r²SCAN+SOC single point with density of states (8 atoms, 245 k-points, 1,960-point k-mesh for the density of states): 41 s on 16 vCPUs (Intel Xeon).", "Together these used 35 vCPU-minutes."]}}